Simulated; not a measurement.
{"formula": "La2Pt3AuGa4", "space_group": "P-4m2", "property": "Bader charges", "method": {"name": "r²SCAN, with Bader's analysis of the density", "program": "our DFT code", "known_error": "In our tests on over 100 crystals, our DFT code's and VASP's mean charges of an element differed by 0.01 e in the median, and by about 0.3 e at most, in perchlorates, where our DFT code's match a calculation with all the electrons."}, "notes": ["Sites are numbered by element in the order of the structure's list, and are given only where an element's atoms differ by 0.05 e or more.", "A Bader charge is not an oxidation state: in a salt it's usually smaller, and in an alloy it also counts how the atoms share the space.", "Our own script averages the atoms' charges, and gives any maximum of the density on a bond between two like atoms of a non-metal or metalloid to those atoms.", "Electrons between the atoms, as in an electride, count as an atom's unless the density has a maximum there.", "The values leave out spin–orbit coupling."], "structure": {"cell": {"a": 4.407, "c": 10.239}, "sites": [["La", "2g", 0, 0.5, 0.2555], ["Pt", "1a", 0, 0, 0], ["Pt", "2g", 0, 0.5, 0.6273], ["Au", "1b", 0.5, 0.5, 0], ["Ga", "1c", 0.5, 0.5, 0.5], ["Ga", "1d", 0, 0, 0.5], ["Ga", "2g", 0, 0.5, 0.8692]], "relaxed_in": "r²SCAN", "starting_structure": "a calculated one from the Alexandria database"}, "values": {"mean_charges_e": {"La": 1.67, "Pt": -1.38, "Au": -0.85, "Ga": 0.41}, "charges_of_unlike_sites_e": {"Pt1": -1.07, "Pt2": -1.53}, "mean_basin_volumes_Å3": {"La": 21.5, "Pt": 25.1, "Au": 23.0, "Ga": 14.4}}, "ground_state": {"method": "r²SCAN", "program": "our DFT code", "energy_above_hull_meV_per_atom": 9, "magnetic_order": "none"}, "run_times": {"this_property": ["Our DFT code, r²SCAN single point with Bader charges (10 atoms, 432 k-points): 44 s on 4 vCPUs (AMD EPYC)."]}}